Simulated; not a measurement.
{"formula": "Ca2RhIn3", "space_group": "P6_3/mmc", "property": "optical response and colour of a metal", "method": {"name": "r²SCAN", "program": "dft", "known_error": "In our tests on 21 metals, its reflectance near 633 nm missed the measured one by 4 percentage points in the median, but by 19 to 28 in copper, TiN and AuAl₂, and in an earlier test by 38 in VN."}, "notes": ["The spectrum is that of independent particles, without local fields or spin–orbit coupling. The free electrons' damping isn't calculated, but taken as 0.1 eV. The transitions between bands are smeared by 0.1 eV, and their lifetimes, which would smooth peaks and dips, are left out.", "A reflectance is a flat surface's at normal incidence, and the colour is that of its mirror reflection in daylight. They and ε are means over polarisations. The film is free-standing and has that mean ε, and the sunlight is AM1.5G. The sphere is far smaller than the wavelength, and a value for a range is a mean over photon energy. The dip is the lowest clear local minimum from 390 to 750 nm, and its place is only rough.", "The lowest plasmon is taken as the first energy at which ε₁ rises through zero with an ε₂ under 2, or under 5 if that zero is sharp. The strongest peak of energy loss can lie far higher. Over 8 eV ε₁ often grazes zero, so the plasmon can be many eV wide, and another zero could have counted. Its energy hasn't been tested against measurement."], "values": {"unscreened_plasma_energy_of_free_electrons_eV": 3.79, "least_unscreened_plasma_energy_over_polarisations_eV": 3.41, "polarisation_of_plasmon_and_onset": "across c", "lowest_plasmon_eV": 12.04, "interband_onset_eV": null, "reflectance_percent": {"450 nm": 58, "550 nm": 55, "633 nm": 60, "650 nm": 60}, "permittivity_at_633_nm": {"ε1": -6.0, "ε2": 21}, "dip_in_reflectance": {"wavelength_nm": 570, "reflectance_percent": 54}, "interband_ε2": {"0.5 eV": 51, "0.75 eV": 30, "1 eV": 26, "1.25 eV": 21, "1.5 eV": 26, "2 eV": 20, "3 eV": 9.0, "5 eV": 6.1}, "plasmonic_quality_−ε1/ε2_at_633_nm": 0.28, "colour_CIELAB": {"L*": 79, "a*": 2, "b*": 0, "C*": 2}, "sunlight_absorbed_by_an_opaque_piece_percent": 41, "daylight_through_a_10_nm_film_percent": 25, "width_of_hyperbolic_range_eV": 0.0, "absorption_of_a_small_sphere_in_water_um2_per_um3": {"400 to 700 nm": 19, "700 to 1350 nm": 5.6}, "mean_interband_ε2_from_800_to_2500_nm": 28}, "structure": {"cell": {"a": 5.938, "c": 9.154}, "sites": [["Ca", "4f", "1/3", "2/3", 0.0539], ["Rh", "2a", 0, 0, 0], ["In", "6h", 0.8366, 0.6732, 0.25]], "relaxed_in": "r²SCAN", "starting_structure": "a calculated one from the Alexandria database"}, "ground_state": {"method": "r²SCAN", "program": "dft", "energy_above_hull_meV_per_atom": 39, "magnetic_order": "none"}, "notes_on_the_results": {"notes": ["The free electrons' plasma energy is 3.79 eV (4.0 across c and 3.4 along c). The plasmon is given for light polarised across c, where the crystal conducts best. That polarisation's ε₁ first rises through zero at 1.02 eV, but with an ε₂ of 20 that is too damped to count as a plasmon. The lowest zero that is sharp, or has little loss, is the plasmon at 12.04 eV.", "For light polarised across c, the ε₂ of the transitions between bands is already over 1 at 0.3 eV, the lowest energy that is looked at, so no onset is given. A clear window, in which it stays under 1 just above the plasmon, is looked for only where the plasmon lies under 5 eV.", "At 633 nm, by axis, ε is −7.0 + 27i across c and −3.9 + 10i along c. Depending on the polarisation, it reflects 63% across c and 52% along c, a contrast of 11 points.", "The absorption of a small sphere of it in water has no strong, clear peak between 0.5 and 5 eV, but rises to 84 μm² per μm³ by 5 eV. The sphere's plasmon needs ε₁ near −3.5 and a small ε₂.", "From 3.26 eV to 4.08 eV, ε₁ is negative for one polarisation and positive for another, and that is the widest of several such stretches. But to count as hyperbolic it has to be larger in size than ε₂ in both, and no such range is 0.05 eV wide. Within that stretch it comes nearest at 3.84 eV, where ε is −3.0 + 8.2i across c and 1.6 + 8.4i along c."]}, "run_times": {"this_property": ["r²SCAN single point with independent-particle optics (12 atoms, 320 k-points, 187 bands, k·p interpolation between the k-points): 1.9 min on 4 vCPUs (AMD EPYC)."]}}